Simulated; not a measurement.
{"formula": "V5Ru6Pd", "space_group": "Immm", "property": "magnetic ordering temperature, exchange couplings and magnons", "method": {"name": "r²SCAN linear response, with a classical Monte Carlo", "program": "The DFT code and UppASD 6.0.2"}, "notes": ["The spins are turned slightly, with all the electrons free to relax, and the energy is mapped on E = −Σ J e·e over pairs of unit vectors, so a positive J favours parallel spins.", "The Curie–Weiss temperature is much rougher than an ordering temperature, and can have the wrong sign where couplings compete.", "A coupling's neighbours are the number of such pairs that an atom of its first site has, on average.", "An element's sites are numbered as they come in the structure.", "The remaining notes are on the crystal's structure and ground state.", "r²SCAN can give a metal moments that are too large, or that the real one lacks, and can choose the wrong order."], "caution": "Some of these results are doubtful; see the notes after them.", "structure": {"cell": {"a": 4.174, "b": 6.287, "c": 12.404}, "sites": [["V", "2a", 0, 0, 0], ["V", "4i", 0, 0, 0.351], ["V", "4j", 0.5, 0, 0.1768], ["Ru", "4h", 0, 0.2784, 0.5], ["Ru", "8l", 0, 0.2315, 0.1715], ["Pd", "2d", 0.5, 0, 0.5]], "relaxed_in": "r²SCAN", "starting_structure": "a calculated one from the Alexandria database"}, "values": {"curie_temperature_K": 156, "mean_field_temperature_K": 177, "curie_weiss_temperature_K": 164, "model_keeps_the_order": true, "magnon_bandwidth_meV": 442, "spin_wave_stiffness_meV_Å2": 1570, "exchange_stiffness_pJ_per_m": 6.0, "mean_spins_with_what_they_induce_μB": {"V1": 0.29, "V2": 0.41, "V3": 0.29}, "chief_couplings": [{"pair": "V2–V3", "distance_Å": 3.0, "neighbours": 2, "J_meV": 3.77}, {"pair": "V2–V3", "distance_Å": 3.16, "neighbours": 2, "J_meV": 1.95}, {"pair": "V2–V3", "distance_Å": 5.12, "neighbours": 2, "J_meV": 2.57}, {"pair": "V2–V3", "distance_Å": 5.24, "neighbours": 4, "J_meV": 3.97}, {"pair": "V1–V3", "distance_Å": 3.03, "neighbours": 4, "J_meV": 0.85}, {"pair": "V1–V3", "distance_Å": 5.09, "neighbours": 4, "J_meV": 2.31}, {"pair": "V2–V2", "distance_Å": 3.7, "neighbours": 1, "J_meV": -1.36}, {"pair": "V2–V2", "distance_Å": 4.17, "neighbours": 2, "J_meV": 1.7}, {"pair": "V2–V2", "distance_Å": 6.29, "neighbours": 2, "J_meV": 1.09}, {"pair": "V1–V1", "distance_Å": 4.17, "neighbours": 2, "J_meV": 0.39}, {"pair": "V1–V2", "distance_Å": 4.2, "neighbours": 8, "J_meV": 0.75}]}, "ground_state": {"method": "r²SCAN", "program": "dft", "energy_above_hull_meV_per_atom": 61, "magnetic_order": "ferromagnetic"}, "notes_on_the_results": {"notes": ["In this calculation it is a metal. The moments on Ru1 (0.17 μB) and Ru2 (0.13 μB) count as induced, and not as spins. Induced moments are by Hirshfeld's partitioning. The spins of V1 are given the atoms' own moments, by Hirshfeld's partitioning, since the DFT code's figure for the moment that turns with each is much smaller, or of the other sign. The magnons depend on that choice, and are rough.", "All of one atom's couplings add up to: V1 +23.7, V2 +46.4, V3 +50.4 meV. The model fades them out between 12 and 24 Å, and each sum is of the faded ones, though the chief couplings are given whole.", "In the model this order is stable against every small turn, so no spiral, canting or other order lies lower.", "Moments this small change their size as they turn, which the model leaves out, so the temperatures may be wrong by a factor of two or more.", "The magnons are from linear spin-wave theory without anisotropy. Their stiffness is the geometric mean of three principal values that run from 1200 to 1900 meV Å². The higher magnons would be broadened by the electrons' spin flips. The model holds these small moments at a fixed size, so its magnons may be far off.", "The response is on a k-mesh of 576 points, with a smearing of 0.1 eV.", "A metal's distant couplings converge slowly. In our test on 142 metals of up to 16 atoms, by the force theorem, a k-mesh 1.5 times as fine, with the couplings faded out by 36 Å, changed the mean-field temperature by a median 1%. It changed those stiffnesses and magnon speeds that we would give as values by a median 3%, and one in ten by over 14%, and it reversed the order's stability against small turns in 9 of the metals."]}, "run_times": {"this_property": ["r²SCAN single point (12 atoms, 120 k-points, spin-polarised, light settings): 25 s on 4 vCPUs (Intel Xeon).", "r²SCAN single point with exchange couplings (12 atoms, 576 k-points, spin-polarised): 6.0 min on 16 vCPUs (Intel Xeon).", "UppASD, classical Heisenberg Monte Carlo temperature scan with the model's ground state and spin waves (5 spins and 4,459 couplings per cell, supercells of some thousands of spins): 5.0 min on 4 vCPUs (AMD EPYC).", "Together these used 2.0 vCPU-hours."]}}